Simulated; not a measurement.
{"fragment": "CH2N", "formula": "CH2N", "face": "δ-Ni₂Si(100)", "about": "Part of a network of reactions for the thermal atomic layer deposition of Ni2Si on itself. The slab was cut from the crystal at rev-vdW-DF2's lattice (a = 5.016, b = 3.715, c = 7.040 Å), and is 6.9 Å thick, with its lowest 44% of atoms held and Ni outermost. In rev-vdW-DF2 it had the lowest surface energy, by only 1 to 3%, of 57 endings of 9 low-index faces that aren't polar, each in its smallest cell, at chemical potentials midway between those of the film's equilibria with its two neighbouring solids. In rev-vdW-DF2's tests of this slab with Cl, CO and an adatom, a finer k-mesh than the energies' moved an energy of adsorption by up to 0.007 eV (0.5%), a wider cell (where the site was the same) by 0.009 eV (0.7%), and more held layers by 0.07 eV (5.0%), where the percentages are of those energies' mean size. The film is taken to be this form of the crystal, though it may grow in another, or be amorphous.", "method": "Plane-wave PAW DFT. rev-vdW-DF2 made the structures and vibrations, from starts that learned potentials proposed, and r²SCAN+rVV10, optB88-vdW and RPBE are single points on those structures. optB88-vdW is close kin to rev-vdW-DF2, so their agreement shows little, and RPBE has no dispersion, so it binds large fragments too weakly. A star marks what is adsorbed. Each fragment is alone in its cell on a clean face, where a film that grows is crowded and rough. Energies are electronic, with no zero-point energy unless they say so. The slab is Ni48Si24, with its lowest 32 atoms held, in a cell of 1.05 nm² by 22.5 Å, with a dipole correction. Its k-mesh is 2×2 shifted for structures and 3×3 for energies, which are extrapolated from a Gaussian smearing of 0.2 eV. Each energy had a search for lower electronic states. rev-vdW-DF2's also tested for a magnet, and the other methods have spin only where it found one. Free molecules and solids were relaxed in rev-vdW-DF2 too, in cells and meshes of their own, and each method has one cutoff for them and the slab. Atoms count as bonded within 1.22 times the sum of their covalent radii plus 0.1 Å, and hollows of different stacking aren't told apart. Wavenumbers are with the slab held still, so by the reduced mass the stretch of a bond to one of its atoms is too low, by up to about half where that atom is much the lighter.", "search": "The learned potential PET-MAD relaxed 40 starts, which were made by docking it at random sites. It then tried 16 changes to the lowest. Another learned potential relaxed 96 more starts. DFT relaxed 5 of the proposed structures.", "known_errors": ["Against 9 binding energies of H, O and small molecules on Ru, Rh and Ir, derived from measurements, the mean absolute error was 0.33 eV (29% of the mean size) in rev-vdW-DF2, 0.49 (43%) in r²SCAN+rVV10, 0.33 (29%) in optB88-vdW and 0.29 (25%) in RPBE. In rev-vdW-DF2, all of them were too strong. RPBE's error is mostly that of NH₃ and two alkanes, which it binds too weakly or not at all. In rev-vdW-DF2, 7 differences between them of over 0.2 eV (0.61 on average) were 25% off, and 100% had the right sign. So rev-vdW-DF2 missed our pass mark (0.2 eV and 25%, with differences under 50% off and 85% right in sign). Trends between faces are barely tested. No measured case had a halogen, a precursor or a large ligand, or was on Mo or a compound.", "A random 75 early fragments were searched again, about three times as hard and from another seed. In rev-vdW-DF2 that found a state over 0.1 eV lower (3% of a mean formation energy) in 6 of them, by at most 0.8 eV. The larger ones among them had had about 50 to 65 starts on PET-MAD, where later ones have 112."], "formation_energy_eV": {"reaction": "CH4(g) + NH3(g) → CH2N* + 2.5 H2(g)", "rev-vdW-DF2": 1.39, "r²SCAN+rVV10": 1.55, "optB88-vdW": 1.31, "RPBE": 2.01, "range": "0.70 eV, 45% of their mean size (0.24 eV without RPBE)", "signs": "agree"}, "in_rev-vdW-DF2": {"bonded": "N to 1 Ni and 1 Si", "bonds_to_the_slab_Å": {"N4–Si(s)": [1.8], "N4–Ni(s)": [1.89]}, "own_bonds_Å": {"C1–H2": 1.1, "C1–H3": 1.1, "C1–N4": 1.28}, "bader_charge_e": -0.76, "bader_charges_e": {"C1": 0.67, "H2": 0.05, "H3": 0.05, "N4": -1.52}, "work_function_eV": {"clean": 4.95, "with_it": 4.45}, "d_band_centre_of_the_bonded_atoms_when_clean_eV": -1.33, "largest_move_of_a_slab_atom_Å": 0.12, "wavenumbers_cm-1": "68 159 293 382 465 514 969 1153 1434 1586 2955 3050", "poses_and_their_eV_above_it_on_the_structures_mesh": [["C to 1 Ni; N to 2 Ni and 1 Si", -0.01], ["N to 1 Ni and 1 Si", 0.0], ["C to 1 Ni; N to 2 Ni and 1 Si", 0.02], ["C to 1 Ni; N to 1 Ni and 1 Si", 0.23], ["N to 2 Ni", 0.36]], "structure_Å": "C1 0.00 0.00 2.19; H2 -0.75 -0.79 2.36; H3 0.45 0.48 3.07; N4 0.34 0.35 1.01; Si(s) -0.17 -0.19 -0.64; Ni(s) 1.47 1.54 0.09"}, "run_times": ["a search for a fragment's poses with the learned potential PET-MAD (76 atoms): 241 s on 16 vCPUs (Intel Xeon).", "relaxations with a learned potential, and not DFT (76 atoms): 11 s on one shared H100.", "rev-vdW-DF2 relaxation of a slab, 6 runs (72 to 76 atoms): 23 to 136 s each on 16 vCPUs (AMD EPYC, Intel Xeon).", "rev-vdW-DF2 single point on a slab, with a search for lower electronic states, 4 runs (72 to 76 atoms): 21 to 1,138 s each on 16 vCPUs (AMD EPYC, Intel Xeon).", "r²SCAN+rVV10 single point on a slab, with a search for lower electronic states, 2 runs (72 to 76 atoms): 89 to 149 s each on 16 vCPUs (AMD EPYC).", "optB88-vdW single point on a slab, with a search for lower electronic states, 2 runs (72 to 76 atoms): 32 to 232 s each on 16 vCPUs (AMD EPYC, Intel Xeon).", "RPBE single point on a slab, with a search for lower electronic states, 2 runs (72 to 76 atoms): 26 to 109 s each on 16 vCPUs (AMD EPYC, Intel Xeon).", "rev-vdW-DF2 force constants of an adsorbate by finite differences in the DFT code (76 atoms): 318 s on 16 vCPUs (AMD EPYC)."]}